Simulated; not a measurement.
{"material": "amorphous Sc₀.₇Mg₀.₃O₁.₃₅ on SiGe₃", "family": "amorphous insulators on silicon, germanium and other cubic channels", "design": {"channel": "SiGe3", "host": "Sc", "guest": "Mg", "share": 0.3, "nitrogen": 0}, "what": "one periodic stack of amorphous Sc₀.₇Mg₀.₃O₁.₃₅ and SiGe₃(001), with two interfaces", "formula": "Mg17Sc40Ge64O93Si24", "method": "A stack is periodic, with two abrupt interfaces on SiGe₃(001), and has no native oxide, interlayer, hydrogen or fixed charge. The insulator has just enough extra anions to take the electrons of the faces' cut bonds. The channel is an unstrained, ordered cell of eight atoms, and not a random alloy. The insulator was melted and quenched between the faces by the learned potential PET-MAD, with every mass set to 25 u, under restraints that keep the channel whole, its back bonds free of anions, the anions apart and the film unpolarised. Then r²SCAN relaxed it for up to about eight steps at one k-point, with the channel's inner planes held, and lined up the two sides by the potentials at their atoms. The insulator's edges are medians over 6 cells of the glass alone, which PET-MAD quenched and r²SCAN relaxed. They are from PBE0 with 1/ε∞ of exact exchange, in one snapshot of PET-MAD's zero-point and 300 K vibrations. The channel's edges are HSE06's at r²SCAN's lattice, with the valence edge raised as spin–orbit coupling raises r²SCAN's. The code is our DFT code, but for the channel's lattice and spin–orbit shift and the glass's ε∞, which are VASP's.", "check_against_measurements": {"summary": "This method failed its check, against internal photoemission from one group on 12 channels and photoemission from seven groups on silicon. Between channels, a change in the insulator's conduction edge over the channel's valence edge was 0.68 eV off (root mean square), where 0.5 was allowed and predicting no change gives 0.70. A change of insulator was 0.69 eV off for electrons, against 0.64, and 0.87 for holes, against 0.92. Without silica, both were about twice as far off as predicting no change. Against internal photoemission, the conduction edges of insulators other than silica lay 0.5 eV too low on silicon, on average, and 0.5 eV too high on germanium. Barriers for holes were 0.7 eV too high on average, and Al₂O₃'s and HfO₂'s on silicon 0.9 to 2.3 eV too high. Nine of the alloy channels weren't compared, SiGe among them. The channel's gap, which the barrier for electrons subtracts, is unchecked, as are the density, the permittivity and the bonds.", "properties": {}}, "caveats": ["The potential feels no long-range field, and it sets where the ions near the interface end up, and so the interface's dipole. Melting eight pairs again in r²SCAN moved their mean barriers by up to 0.7 eV, and the standard errors leave that out.", "A stack has a gap if r²SCAN gives it over 0.3 eV at its one k-point. The others are averaged in, and the mean is unsound if they are the majority.", "By our own rule, a cell is partly crystallised if its cations' strongest Bragg peak is over half a perfect crystal's. Glassy ones have 0.15 to 0.4 of it, and some lie between.", "The hybrid's gaps of these glasses can miss those of real films by about 2 eV either way. Silica's is 9.9 eV against a measured 8.9 (Afanas'ev and Stesmans, 2000)."], "this_stack": {"electron_barrier_ev": 2.494, "hole_barrier_ev": 2.534, "r2scan_gap_at_one_k_point_ev": 1.157}, "mean_of_all_stacks": {"electron_barrier_ev": 2.431, "hole_barrier_ev": 2.596, "percent_with_a_gap": 90.0}, "partly_crystallised": false, "strongest_bragg_peak_of_the_cations": 0.36, "mean_atom_of_the_channel_faces": {"bonds_to_insulator_anions": 2.0, "bonds_to_insulator_cations": 0.125, "bonds_along_the_face": 0.0, "share_with_under_four_bonds": 0.0}, "largest_force_left_ev_angstrom": 0.052, "quench_ps": 14.1, "structure_from_learned_potential": {"lattice_angstrom": [[11.229, 0.0, 0.0], [0.0, 11.229, 0.0], [0.0, 0.0, 31.496]], "sites_fractional": [["Ge", 0.9847, 0.9889, 0.4497], ["Ge", 0.2706, 0.2701, 0.4461], ["Ge", 0.022, 0.4985, 0.4502], ["Ge", 0.2193, 0.7271, 0.4421], ["Ge", 0.5309, 0.0058, 0.4468], ["Ge", 0.7423, 0.219, 0.4506], ["Ge", 0.4919, 0.4699, 0.4374], ["Ge", 0.7704, 0.775, 0.4455], ["Ge", 0.3763, 0.1157, 0.4049], ["Ge", 0.3729, 0.6211, 0.4002], ["Ge", 0.8771, 0.1187, 0.4008], ["Ge", 0.8753, 0.6152, 0.4058], ["Si", 0.1346, 0.379, 0.3999], ["Si", 0.1171, 0.877, 0.4015], ["Si", 0.6373, 0.359, 0.4001], ["Si", 0.6362, 0.8794, 0.3979], ["Si", 0.2475, 0.9969, 0.3591], ["Si", 0.2503, 0.5003, 0.3554], ["Si", 0.7529, 0.0025, 0.3551], ["Si", 0.7503, 0.4966, 0.3588], ["Ge", 0.0026, 0.2524, 0.3585], ["Ge", 0.9959, 0.747, 0.3583], ["Ge", 0.5001, 0.244, 0.3578], ["Ge", 0.5024, 0.7528, 0.3579], ["Ge", 0.1264, 0.1236, 0.312], ["Ge", 0.3736, 0.3764, 0.312], ["Ge", 0.1264, 0.6236, 0.312], ["Ge", 0.3736, 0.8764, 0.312], ["Ge", 0.6264, 0.1236, 0.312], ["Ge", 0.8736, 0.3764, 0.312], ["Ge", 0.6264, 0.6236, 0.312], ["Ge", 0.8736, 0.8764, 0.312], ["Ge", 0.0014, 0.9986, 0.2664], ["Ge", 0.2486, 0.2514, 0.2664], ["Ge", 0.0014, 0.4986, 0.2664], ["Ge", 0.2486, 0.7514, 0.2664], ["Ge", 0.5014, 0.9986, 0.2664], ["Ge", 0.7486, 0.2514, 0.2664], ["Ge", 0.5014, 0.4986, 0.2664], ["Ge", 0.7486, 0.7514, 0.2664], ["Ge", 0.3736, 0.1236, 0.2218], ["Ge", 0.3736, 0.6236, 0.2218], ["Ge", 0.8736, 0.1236, 0.2218], ["Ge", 0.8736, 0.6236, 0.2218], ["Si", 0.1264, 0.3764, 0.2218], ["Si", 0.1264, 0.8764, 0.2218], ["Si", 0.6264, 0.3764, 0.2218], ["Si", 0.6264, 0.8764, 0.2218], ["Si", 0.2486, 0.9986, 0.1783], ["Si", 0.2486, 0.4986, 0.1783], ["Si", 0.7486, 0.9986, 0.1783], ["Si", 0.7486, 0.4986, 0.1783], ["Ge", 0.0014, 0.2514, 0.1783], ["Ge", 0.0014, 0.7514, 0.1783], ["Ge", 0.5014, 0.2514, 0.1783], ["Ge", 0.5014, 0.7514, 0.1783], ["Ge", 0.1264, 0.1236, 0.1337], ["Ge", 0.3736, 0.3764, 0.1337], ["Ge", 0.1264, 0.6236, 0.1337], ["Ge", 0.3736, 0.8764, 0.1337], ["Ge", 0.6264, 0.1236, 0.1337], ["Ge", 0.8736, 0.3764, 0.1337], ["Ge", 0.6264, 0.6236, 0.1337], ["Ge", 0.8736, 0.8764, 0.1337], ["Ge", 0.0015, 0.0012, 0.0879], ["Ge", 0.2486, 0.2551, 0.0881], ["Ge", 0.0014, 0.5026, 0.0852], ["Ge", 0.2494, 0.7541, 0.0849], ["Ge", 0.5015, 0.0008, 0.0838], ["Ge", 0.7483, 0.2535, 0.0851], ["Ge", 0.5052, 0.4971, 0.0865], ["Ge", 0.7447, 0.7555, 0.0867], ["Ge", 0.3695, 0.1325, 0.0414], ["Ge", 0.383, 0.6264, 0.0417], ["Ge", 0.8789, 0.127, 0.0418], ["Ge", 0.8696, 0.631, 0.0415], ["Si", 0.1394, 0.3864, 0.0414], ["Si", 0.1282, 0.8897, 0.0412], ["Si", 0.6304, 0.3794, 0.0379], ["Si", 0.6327, 0.8815, 0.037], ["Si", 0.2303, 0.0309, 0.9961], ["Si", 0.2839, 0.4884, 0.9968], ["Si", 0.7779, 0.9912, 0.995], ["Si", 0.7379, 0.5219, 0.995], ["Ge", 0.0267, 0.2447, 0.9994], ["Ge", 0.9812, 0.7807, 0.9996], ["Ge", 0.4842, 0.2674, 0.9928], ["Ge", 0.5218, 0.733, 0.9925], ["Sc", 0.1403, 0.6537, 0.9128], ["O", 0.9317, 0.029, 0.7883], ["O", 0.219, 0.6288, 0.6967], ["Sc", 0.8897, 0.3865, 0.763], ["Sc", 0.4733, 0.734, 0.766], ["O", 0.3882, 0.3702, 0.466], ["Mg", 0.8849, 0.9895, 0.9151], ["Mg", 0.9476, 0.4328, 0.5699], ["O", 0.4427, 0.6889, 0.6576], ["Mg", 0.2469, 0.9734, 0.7504], ["O", 0.3905, 0.4751, 0.6195], ["Sc", 0.4544, 0.4327, 0.5322], ["O", 0.2318, 0.4245, 0.7365], ["O", 0.5585, 0.5633, 0.5651], ["Mg", 0.8071, 0.7184, 0.749], ["Sc", 0.2983, 0.7888, 0.6774], ["O", 0.583, 0.322, 0.5597], ["O", 0.0307, 0.7702, 0.5553], ["Sc", 0.4192, 0.6493, 0.5925], ["O", 0.2691, 0.5841, 0.8651], ["O", 0.1976, 0.2273, 0.4923], ["O", 0.7803, 0.2699, 0.8855], ["O", 0.5661, 0.215, 0.8474], ["Mg", 0.3974, 0.07, 0.9197], ["O", 0.6146, 0.162, 0.7148], ["Sc", 0.6302, 0.7384, 0.6712], ["O", 0.3033, 0.9772, 0.9579], ["O", 0.993, 0.2966, 0.9478], ["Sc", 0.4339, 0.1768, 0.7071], ["Sc", 0.5244, 0.8203, 0.8848], ["Sc", 0.0276, 0.8511, 0.7792], ["O", 0.5097, 0.1979, 0.9431], ["O", 0.8077, 0.2407, 0.5015], ["O", 0.1816, 0.8111, 0.8846], ["Mg", 0.4216, 0.5476, 0.8337], ["Sc", 0.1531, 0.4342, 0.8475], ["O", 0.1522, 0.0548, 0.5951], ["Sc", 0.09, 0.5976, 0.6486], ["Sc", 0.6678, 0.369, 0.8431], ["O", 0.6126, 0.9383, 0.6551], ["O", 0.8103, 0.5461, 0.5593], ["Sc", 0.67, 0.5862, 0.9058], ["Sc", 0.3667, 0.8708, 0.5324], ["Sc", 0.6894, 0.4706, 0.6034], ["Sc", 0.7731, 0.9741, 0.6181], ["Mg", 0.0119, 0.2431, 0.5065], ["O", 0.0218, 0.0633, 0.8862], ["O", 0.3849, 0.394, 0.9758], ["O", 0.4142, 0.1497, 0.6401], ["O", 0.8688, 0.7832, 0.805], ["O", 0.0747, 0.1766, 0.6675], ["O", 0.0246, 0.4773, 0.7958], ["O", 0.9513, 0.9523, 0.6271], ["Sc", 0.115, 0.3332, 0.7009], ["O", 0.0861, 0.5422, 0.5834], ["O", 0.2234, 0.3556, 0.8998], ["O", 0.246, 0.5581, 0.9542], ["Sc", 0.6949, 0.9982, 0.7128], ["Sc", 0.6154, 0.1818, 0.7812], ["O", 0.0057, 0.2596, 0.7453], ["Mg", 0.3845, 0.216, 0.8377], ["Sc", 0.4708, 0.9897, 0.613], ["Mg", 0.6574, 0.5036, 0.7462], ["O", 0.8831, 0.8992, 0.9754], ["O", 0.11, 0.6929, 0.8], ["Sc", 0.1265, 0.213, 0.9065], ["O", 0.9846, 0.7201, 0.7314], ["Mg", 0.7873, 0.9374, 0.8137], ["O", 0.0088, 0.4849, 0.7018], ["O", 0.8735, 0.8826, 0.4648], ["O", 0.5007, 0.8171, 0.5721], ["O", 0.4385, 0.7493, 0.8299], ["Sc", 0.1071, 0.5801, 0.7476], ["Sc", 0.9155, 0.604, 0.826], ["Sc", 0.6996, 0.1887, 0.5527], ["O", 0.431, 0.3528, 0.6978], ["O", 0.6927, 0.5885, 0.6511], ["O", 0.3401, 0.2954, 0.5661], ["O", 0.4187, 0.5701, 0.7689], ["O", 0.7857, 0.0339, 0.8649], ["O", 0.3332, 0.9318, 0.6445], ["Sc", 0.2399, 0.154, 0.551], ["O", 0.4334, 0.1983, 0.774], ["Sc", 0.6432, 0.8672, 0.5399], ["Mg", 0.2336, 0.0757, 0.6546], ["O", 0.7866, 0.5059, 0.8633], ["Sc", 0.2209, 0.4205, 0.5865], ["Sc", 0.4646, 0.3078, 0.6191], ["O", 0.2751, 0.7612, 0.5746], ["Mg", 0.1073, 0.879, 0.5963], ["O", 0.6271, 0.1189, 0.4699], ["O", 0.8163, 0.1523, 0.6005], ["O", 0.6257, 0.6864, 0.7341], ["Sc", 0.9013, 0.1631, 0.8408], ["Sc", 0.1598, 0.6685, 0.5384], ["Mg", 0.3562, 0.4627, 0.9123], ["O", 0.6771, 0.7419, 0.8814], ["O", 0.1876, 0.9212, 0.8064], ["O", 0.7025, 0.7406, 0.4944], ["O", 0.2595, 0.7869, 0.4909], ["O", 0.6636, 0.9996, 0.7754], ["O", 0.7732, 0.3974, 0.7121], ["O", 0.7461, 0.0571, 0.951], ["O", 0.1293, 0.7819, 0.6484], ["O", 0.4749, 0.7531, 0.9404], ["O", 0.0648, 0.2768, 0.5684], ["Sc", 0.9011, 0.398, 0.903], ["Sc", 0.3367, 0.4993, 0.6817], ["O", 0.6267, 0.3268, 0.6389], ["O", 0.8317, 0.096, 0.69], ["Sc", 0.2489, 0.7549, 0.832], ["O", 0.7877, 0.2684, 0.7997], ["O", 0.9273, 0.6641, 0.6438], ["O", 0.0254, 0.7165, 0.9528], ["O", 0.7914, 0.4808, 0.9495], ["Mg", 0.8877, 0.702, 0.5823], ["O", 0.274, 0.1078, 0.714], ["O", 0.5064, 0.9122, 0.4906], ["O", 0.5809, 0.3919, 0.7857], ["O", 0.3655, 0.0312, 0.5549], ["O", 0.0197, 0.2966, 0.8606], ["O", 0.9912, 0.4191, 0.4962], ["O", 0.3277, 0.3819, 0.8237], ["O", 0.6367, 0.6181, 0.9767], ["O", 0.311, 0.5376, 0.545], ["O", 0.1889, 0.4253, 0.6496], ["O", 0.3554, 0.8367, 0.7368], ["Mg", 0.1668, 0.9801, 0.8661], ["O", 0.2767, 0.1184, 0.8765], ["O", 0.5297, 0.4926, 0.8808], ["O", 0.6349, 0.0294, 0.5697], ["O", 0.0755, 0.9401, 0.7228], ["O", 0.8083, 0.5544, 0.7754], ["O", 0.1374, 0.1354, 0.9768], ["O", 0.5609, 0.5114, 0.4848], ["Mg", 0.681, 0.587, 0.5206], ["Mg", 0.8522, 0.5193, 0.6719], ["Sc", 0.0008, 0.1396, 0.6125], ["Sc", 0.3959, 0.3837, 0.7657], ["Sc", 0.6511, 0.1274, 0.8978], ["O", 0.8518, 0.3927, 0.6257], ["O", 0.5295, 0.9932, 0.8908], ["O", 0.0228, 0.5441, 0.88], ["O", 0.7858, 0.8357, 0.6984], ["Sc", 0.9798, 0.0946, 0.7272], ["O", 0.7613, 0.825, 0.5838], ["Sc", 0.7634, 0.2665, 0.6683], ["O", 0.1206, 0.6181, 0.4681], ["O", 0.0204, 0.07, 0.4939], ["Sc", 0.9712, 0.8251, 0.678]]}, "structure_after_r2scan": {"lattice_angstrom": [[11.229, 0.0, 0.0], [0.0, 11.229, 0.0], [0.0, 0.0, 31.496]], "sites_fractional": [["Ge", 0.9822, 0.9843, 0.4522], ["Ge", 0.2637, 0.2686, 0.4451], ["Ge", 0.0187, 0.4962, 0.4486], ["Ge", 0.2152, 0.7229, 0.4429], ["Ge", 0.5276, 0.0035, 0.4483], ["Ge", 0.7367, 0.2165, 0.4493], ["Ge", 0.4871, 0.467, 0.4374], ["Ge", 0.7683, 0.7727, 0.4471], ["Ge", 0.3729, 0.1136, 0.4062], ["Ge", 0.3708, 0.6205, 0.4014], ["Ge", 0.8765, 0.1147, 0.4018], ["Ge", 0.8718, 0.6143, 0.4064], ["Si", 0.1323, 0.3786, 0.3989], ["Si", 0.1155, 0.874, 0.403], ["Si", 0.632, 0.3584, 0.3999], ["Si", 0.6352, 0.8784, 0.3996], ["Si", 0.2458, 0.9945, 0.3591], ["Si", 0.2502, 0.5004, 0.3551], ["Si", 0.7514, 0.0003, 0.3553], ["Si", 0.7484, 0.4956, 0.3584], ["Ge", 0.0006, 0.2504, 0.3579], ["Ge", 0.9943, 0.7461, 0.3585], ["Ge", 0.497, 0.2407, 0.3576], ["Ge", 0.5017, 0.7522, 0.3582], ["Ge", 0.1264, 0.1236, 0.312], ["Ge", 0.3736, 0.3764, 0.312], ["Ge", 0.1264, 0.6236, 0.312], ["Ge", 0.3736, 0.8764, 0.312], ["Ge", 0.6264, 0.1236, 0.312], ["Ge", 0.8736, 0.3764, 0.312], ["Ge", 0.6264, 0.6236, 0.312], ["Ge", 0.8736, 0.8764, 0.312], ["Ge", 0.0014, 0.9986, 0.2664], ["Ge", 0.2486, 0.2514, 0.2664], ["Ge", 0.0014, 0.4986, 0.2664], ["Ge", 0.2486, 0.7514, 0.2664], ["Ge", 0.5014, 0.9986, 0.2664], ["Ge", 0.7486, 0.2514, 0.2664], ["Ge", 0.5014, 0.4986, 0.2664], ["Ge", 0.7486, 0.7514, 0.2664], ["Ge", 0.3736, 0.1236, 0.2218], ["Ge", 0.3736, 0.6236, 0.2218], ["Ge", 0.8736, 0.1236, 0.2218], ["Ge", 0.8736, 0.6236, 0.2218], ["Si", 0.1264, 0.3764, 0.2218], ["Si", 0.1264, 0.8764, 0.2218], ["Si", 0.6264, 0.3764, 0.2218], ["Si", 0.6264, 0.8764, 0.2218], ["Si", 0.2486, 0.9986, 0.1783], ["Si", 0.2486, 0.4986, 0.1783], ["Si", 0.7486, 0.9986, 0.1783], ["Si", 0.7486, 0.4986, 0.1783], ["Ge", 0.0014, 0.2514, 0.1783], ["Ge", 0.0014, 0.7514, 0.1783], ["Ge", 0.5014, 0.2514, 0.1783], ["Ge", 0.5014, 0.7514, 0.1783], ["Ge", 0.1264, 0.1236, 0.1337], ["Ge", 0.3736, 0.3764, 0.1337], ["Ge", 0.1264, 0.6236, 0.1337], ["Ge", 0.3736, 0.8764, 0.1337], ["Ge", 0.6264, 0.1236, 0.1337], ["Ge", 0.8736, 0.3764, 0.1337], ["Ge", 0.6264, 0.6236, 0.1337], ["Ge", 0.8736, 0.8764, 0.1337], ["Ge", 0.9996, 0.0017, 0.0887], ["Ge", 0.2473, 0.2552, 0.0889], ["Ge", 0.9999, 0.5027, 0.0864], ["Ge", 0.2476, 0.7545, 0.0864], ["Ge", 0.5, 0.001, 0.0852], ["Ge", 0.7471, 0.2531, 0.0864], ["Ge", 0.5034, 0.4976, 0.0875], ["Ge", 0.744, 0.7549, 0.0873], ["Ge", 0.366, 0.1293, 0.0428], ["Ge", 0.3774, 0.6252, 0.0435], ["Ge", 0.8738, 0.1253, 0.0427], ["Ge", 0.8679, 0.6286, 0.0423], ["Si", 0.1333, 0.3836, 0.0425], ["Si", 0.1246, 0.8867, 0.0425], ["Si", 0.6261, 0.3766, 0.0394], ["Si", 0.6279, 0.8799, 0.0382], ["Si", 0.2249, 0.0284, 0.9985], ["Si", 0.2778, 0.486, 0.9995], ["Si", 0.7729, 0.9887, 0.9968], ["Si", 0.7317, 0.5204, 0.998], ["Ge", 0.0205, 0.2414, 0.0011], ["Ge", 0.9782, 0.7789, 0.0011], ["Ge", 0.4781, 0.2657, 0.9952], ["Ge", 0.5158, 0.731, 0.9953], ["Sc", 0.135, 0.6498, 0.9139], ["O", 0.9162, 0.0301, 0.789], ["O", 0.2073, 0.6199, 0.6961], ["Sc", 0.8762, 0.3879, 0.7643], ["Sc", 0.4492, 0.7286, 0.7676], ["O", 0.3817, 0.3674, 0.4655], ["Mg", 0.8734, 0.983, 0.9152], ["Mg", 0.9348, 0.4233, 0.5743], ["O", 0.4295, 0.6796, 0.6571], ["Mg", 0.2327, 0.9701, 0.7495], ["O", 0.3772, 0.4573, 0.6193], ["Sc", 0.442, 0.4233, 0.5304], ["O", 0.2126, 0.4152, 0.737], ["O", 0.5485, 0.5487, 0.5659], ["Mg", 0.7951, 0.7156, 0.7515], ["Sc", 0.2851, 0.7805, 0.6767], ["O", 0.5678, 0.3038, 0.5575], ["O", 0.0199, 0.7626, 0.5575], ["Sc", 0.408, 0.6377, 0.592], ["O", 0.2618, 0.5778, 0.8683], ["O", 0.1867, 0.2265, 0.4906], ["O", 0.7691, 0.2666, 0.8871], ["O", 0.5541, 0.2136, 0.8491], ["Mg", 0.3876, 0.0691, 0.9212], ["O", 0.6045, 0.1614, 0.7172], ["Sc", 0.6115, 0.7315, 0.673], ["O", 0.2963, 0.9756, 0.9598], ["O", 0.9816, 0.2886, 0.9498], ["Sc", 0.4243, 0.1884, 0.7095], ["Sc", 0.5132, 0.8181, 0.8875], ["Sc", 0.0162, 0.8466, 0.78], ["O", 0.5015, 0.1967, 0.9455], ["O", 0.8039, 0.2402, 0.4999], ["O", 0.1773, 0.8046, 0.8846], ["Mg", 0.4218, 0.5429, 0.8365], ["Sc", 0.1415, 0.4284, 0.8504], ["O", 0.1372, 0.0517, 0.5964], ["Sc", 0.0761, 0.5923, 0.6491], ["Sc", 0.6522, 0.3713, 0.8458], ["O", 0.5995, 0.9308, 0.6557], ["O", 0.8001, 0.5366, 0.5621], ["Sc", 0.662, 0.5836, 0.9093], ["Sc", 0.3569, 0.8625, 0.5338], ["Sc", 0.678, 0.4653, 0.606], ["Sc", 0.7597, 0.9715, 0.6162], ["Mg", 0.999, 0.2422, 0.5056], ["O", 0.0103, 0.0564, 0.8865], ["O", 0.3777, 0.3909, 0.9794], ["O", 0.4067, 0.1464, 0.6423], ["O", 0.8582, 0.7822, 0.8071], ["O", 0.0596, 0.1685, 0.6694], ["O", 0.0124, 0.471, 0.798], ["O", 0.9365, 0.9475, 0.629], ["Sc", 0.0944, 0.3282, 0.7012], ["O", 0.0743, 0.5351, 0.5847], ["O", 0.2088, 0.3518, 0.9043], ["O", 0.2386, 0.5561, 0.9574], ["Sc", 0.6802, 0.9919, 0.712], ["Sc", 0.6059, 0.1665, 0.7844], ["O", 0.9823, 0.2551, 0.7454], ["Mg", 0.3729, 0.2114, 0.8384], ["Sc", 0.4566, 0.9834, 0.6142], ["Mg", 0.6423, 0.505, 0.7505], ["O", 0.878, 0.8967, 0.9782], ["O", 0.0905, 0.6859, 0.8034], ["Sc", 0.115, 0.2064, 0.9078], ["O", 0.9747, 0.7158, 0.7331], ["Mg", 0.7768, 0.9354, 0.814], ["O", 0.9922, 0.4811, 0.7051], ["O", 0.8677, 0.8816, 0.468], ["O", 0.4899, 0.8051, 0.5727], ["O", 0.4317, 0.7502, 0.8321], ["Sc", 0.1006, 0.5743, 0.7494], ["Sc", 0.9099, 0.602, 0.8277], ["Sc", 0.6865, 0.1734, 0.5468], ["O", 0.4281, 0.367, 0.7069], ["O", 0.6811, 0.5857, 0.6526], ["O", 0.3223, 0.2836, 0.5641], ["O", 0.3552, 0.5845, 0.7766], ["O", 0.7733, 0.0323, 0.8655], ["O", 0.3184, 0.928, 0.6455], ["Sc", 0.2202, 0.1426, 0.5486], ["O", 0.4289, 0.2056, 0.776], ["Sc", 0.6316, 0.8572, 0.5403], ["Mg", 0.2232, 0.0751, 0.6559], ["O", 0.776, 0.5029, 0.8663], ["Sc", 0.2071, 0.4103, 0.5863], ["Sc", 0.4553, 0.2918, 0.6118], ["O", 0.2651, 0.7506, 0.5763], ["Mg", 0.0916, 0.8753, 0.5978], ["O", 0.6244, 0.1163, 0.4728], ["O", 0.809, 0.1389, 0.5923], ["O", 0.6012, 0.6783, 0.7361], ["Sc", 0.889, 0.1602, 0.8417], ["Sc", 0.1485, 0.6614, 0.5392], ["Mg", 0.3446, 0.4591, 0.9145], ["O", 0.667, 0.7415, 0.8869], ["O", 0.177, 0.9129, 0.8062], ["O", 0.6981, 0.732, 0.4955], ["O", 0.2494, 0.7818, 0.4926], ["O", 0.6496, 0.9927, 0.776], ["O", 0.7508, 0.3994, 0.7157], ["O", 0.7392, 0.0526, 0.9526], ["O", 0.1145, 0.7763, 0.6497], ["O", 0.4654, 0.7509, 0.9439], ["O", 0.0513, 0.2731, 0.5687], ["Sc", 0.8903, 0.3943, 0.9046], ["Sc", 0.3213, 0.4872, 0.6803], ["O", 0.6078, 0.3237, 0.6399], ["O", 0.813, 0.0927, 0.6881], ["Sc", 0.24, 0.7419, 0.8317], ["O", 0.7616, 0.2721, 0.8005], ["O", 0.9134, 0.658, 0.6456], ["O", 0.0203, 0.7183, 0.9537], ["O", 0.7843, 0.4782, 0.9527], ["Mg", 0.8753, 0.6949, 0.5832], ["O", 0.2674, 0.1093, 0.7155], ["O", 0.4983, 0.9098, 0.4919], ["O", 0.5459, 0.4413, 0.7973], ["O", 0.3491, 0.0228, 0.5567], ["O", 0.0076, 0.2911, 0.8627], ["O", 0.9845, 0.4171, 0.4942], ["O", 0.3068, 0.3716, 0.8274], ["O", 0.6304, 0.6168, 0.9806], ["O", 0.3005, 0.5286, 0.5456], ["O", 0.1717, 0.4153, 0.6499], ["O", 0.3395, 0.833, 0.7359], ["Mg", 0.1578, 0.9731, 0.866], ["O", 0.2656, 0.1138, 0.8779], ["O", 0.5188, 0.4897, 0.8876], ["O", 0.6188, 0.0195, 0.5699], ["O", 0.0608, 0.9375, 0.7237], ["O", 0.7964, 0.5542, 0.778], ["O", 0.1307, 0.1318, 0.9798], ["O", 0.5546, 0.5032, 0.4857], ["Mg", 0.6744, 0.5764, 0.5214], ["Mg", 0.8379, 0.5146, 0.6743], ["Sc", 0.9854, 0.1353, 0.6128], ["Sc", 0.3719, 0.3943, 0.7696], ["Sc", 0.6414, 0.1261, 0.8995], ["O", 0.8379, 0.3829, 0.6303], ["O", 0.5204, 0.9914, 0.8935], ["O", 0.0134, 0.5401, 0.8825], ["O", 0.7702, 0.8294, 0.7022], ["Sc", 0.9631, 0.0907, 0.7257], ["O", 0.7502, 0.8186, 0.5844], ["Sc", 0.7356, 0.2653, 0.6747], ["O", 0.1154, 0.6149, 0.4683], ["O", 0.0187, 0.0645, 0.4972], ["Sc", 0.9564, 0.8182, 0.6791]]}, "definitions": "The barrier for holes is the channel's valence edge less the insulator's, and that for electrons is the insulator's conduction edge less the channel's. By our own rule, the glass's valence edge passes over one filled level for every 20 anions, which in oxides usually puts it 0.2 to 0.7 eV under the highest, and with nitrogen can put it further. Its conduction edge passes over up to as many empty levels that are spread over fewer than ten atoms.", "run_times": ["r²SCAN and HSE06 on the channel's crystal in our DFT code (8 atoms): 227 s on 16 vCPUs (AMD EPYC).", "melt, quench and vibrations of the glass with PET-MAD, 6 runs (113 atoms): 2,331 to 2,720 s each on 4 vCPUs (AMD EPYC).", "r²SCAN relaxation of the glass in our DFT code, 6 runs (113 atoms): 90 to 636 s each on 16 vCPUs (AMD EPYC).", "levels of the glass in our DFT code, once with HSE06 and twice with dielectric-dependent PBE0, 6 runs (113 atoms): 336 to 521 s each on 16 vCPUs (AMD EPYC).", "melt and quench of the insulator on the channel with PET-MAD, 10 runs (238 atoms): 655 to 1,676 s each on 16 vCPUs (AMD EPYC, Intel Xeon).", "r²SCAN relaxation of the stack in our DFT code, 10 runs (238 atoms): 207 to 907 s each on 16 vCPUs (AMD EPYC, Intel Xeon)."]}